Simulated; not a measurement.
{"formula": "Ca8AgGa2", "space_group": "C2/m", "property": "electric field gradients and quadrupole couplings", "method": {"name": "r²SCAN", "program": "dft", "known_error": "In our tests on 74 crystals, 83 quadrupole couplings of various elements lay typically 10% from the measured ones, and within 25% four times in five, though small ones can be far off."}, "notes": ["The gradients are for atoms at rest. Vzz is the tensor's principal value of largest size. A coupling is the size of eQVzz/h, for the isotope's tabulated quadrupole moment Q (Stone, IAEA, INDC(NDS)-0833, 2021). A site's number counts its element's sites in the structure's order."], "caution": "Some of these results are doubtful; see the notes after them.", "values": {"sites": {"Ca1": {"Vzz_1e21_V_per_m2": 1.92, "asymmetry": 0.53, "isotope": "43Ca", "quadrupole_coupling_size_MHz": 1.89, "highest_NQR_line_MHz": 0.394}, "Ca2": {"Vzz_1e21_V_per_m2": -0.58, "asymmetry": 0.39, "isotope": "43Ca", "quadrupole_coupling_size_MHz": 0.57, "highest_NQR_line_MHz": 0.12}, "Ca3": {"Vzz_1e21_V_per_m2": 0.85, "asymmetry": 0.85, "isotope": "43Ca", "quadrupole_coupling_size_MHz": 0.84, "highest_NQR_line_MHz": 0.166}, "Ca4": {"Vzz_1e21_V_per_m2": 1.79, "asymmetry": 0.72, "isotope": "43Ca", "quadrupole_coupling_size_MHz": 1.76, "highest_NQR_line_MHz": 0.357}, "Ag": {"Vzz_1e21_V_per_m2": 4.89, "asymmetry": 0.65}, "Ga": {"Vzz_1e21_V_per_m2": -4.71, "asymmetry": 0.54, "Vzz_axis": "along b", "isotope": "69Ga", "quadrupole_coupling_size_MHz": 19.5, "highest_NQR_line_MHz": 10.2}}}, "structure": {"cell": {"a": 18.876, "b": 5.208, "c": 7.366, "beta": 108.32}, "sites": [["Ca", "4i", 0.0978, 0, 0.4525], ["Ca", "4i", 0.1689, 0, 0.9614], ["Ca", "4i", 0.2958, 0, 0.6884], ["Ca", "4i", 0.4678, 0, 0.2098], ["Ag", "2a", 0, 0, 0], ["Ga", "4i", 0.3169, 0, 0.2947]], "relaxed_in": "r²SCAN", "starting_structure": "a calculated one from the Alexandria database"}, "ground_state": {"method": "r²SCAN", "program": "dft", "energy_above_hull_meV_per_atom": 23, "magnetic_order": "none"}, "notes_on_the_results": {"notes": ["By Löwdin's projections, Ga's p orbital along the axis of Vzz holds 1.11 electrons, and the two across it 1.00 each on average. These counts move charge from anions to cations, so they compare only between sites with like neighbours, and to about 0.03 electron. In our tests an imbalance of under 0.2 electron followed the gradient poorly.", "At Ca1, Ca2, Ca3, Ca4 and Ag, a coarser mesh of k-points may change the gradient by up to a quarter, or by 0.04 × 10²¹ V/m² where it is small.", "Where the asymmetry is near 1, Vzz's sign and axis say little."]}, "run_times": {"this_property": ["r²SCAN single point with electric field gradients, 2 runs (11 atoms): 9 s (288 k-points) and 30 s (576 k-points) on 16 vCPUs (AMD EPYC).", "r²SCAN single point (11 atoms, 288 k-points): 24 s on 16 vCPUs (AMD EPYC).", "Together these used 17 vCPU-minutes."]}}